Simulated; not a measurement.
{"formula": "Lu3BiSe2", "space_group": "P-3m1", "property": "relaxed structure and formation energy", "method": {"name": "r²SCAN", "program": "our DFT code", "known_error": "On compounds other than oxides and halides in our tests, it missed measured formation enthalpies by 0.06 eV per atom and volumes by 1.6% on average. Its competing phases and elements may have used any of our builds. Put on one zero, their energies agreed within 0.13 meV per atom in nine of ten, but about one magnetic run in fifty ended in another state."}, "notes": ["A learned potential took the relaxation's first steps, and DFT finished it. No distortion of lower symmetry was looked for, except any that an order of spins or orbitals brings, so the crystal may be unstable against one.", "The values with spin–orbit coupling rest on a further run, with no atom moved. All the others leave it out. In our tests on six compounds, our DFT code and VASP differed by 0.01 eV per atom on average in the coupling's effect on the formation energy.", "The hull is built from a list of measured and predicted phases of these elements, in the same method. Most of those were relaxed by a learned potential and then loosely by DFT, which in a few left the potential's cell as it was.", "Without spin–orbit coupling, which lowers free atoms of Tl, Pb, Bi and Po, the cohesive energy is too high.", "The states at the Fermi level are averaged over about 0.1 eV.", "A label such as Lu1 counts that element's sites, in the structure's order.", "The formation energy is relative to hcp Lu (ferromagnetic in r²SCAN, unlike the real metal; the moments lower that metal by about 25 meV per Lu atom), rhombohedral Bi and trigonal Se.", "Our list of phases has no other structure of this formula, so none was compared."], "values": {"formation_energy_eV_per_atom": -1.453, "energy_above_hull_meV_per_atom": 55, "cohesive_energy_eV_per_atom": 4.84, "band_gap_eV": 0.0, "states_at_fermi_level_per_eV_per_atom": 0.38, "unenhanced_sommerfeld_coefficient_mJ_per_K2_per_mol_of_atoms": 0.89, "density_g_per_cm3": 10.09, "volume_Å3_per_atom": 24.46, "magnetic_order": "none", "formation_energy_with_spin_orbit_eV_per_atom": -1.44, "band_gap_with_spin_orbit_eV": 0.0, "states_at_fermi_level_with_spin_orbit_per_eV_per_atom": 0.36, "dimensions_of_bonding": 3, "is_polar": false, "nearest_neighbours_Å": {"Lu–Se": 2.84, "Lu–Bi": 3.04}, "neighbours": {"Lu1": "6 Se at 2.84 Å [LuSe₆ octahedron, angles 87 to 93°]", "Lu2": "3 Se at 2.84 Å and 3 Bi at 3.04 Å", "Bi": "6 Lu at 3.04 Å [octahedron, angles 86 to 94°]", "Se": "6 Lu at 2.84 Å [SeLu₆ octahedron, angles 87 to 93°]"}, "shortest_distances_of_other_pairs_Å": {"Lu–Lu": 3.9}, "lowest_mixture_of_other_formulas": [{"formula": "Lu5Se6", "space_group": "C2/m", "share_of_atoms": 0.524, "formation_energy_eV_per_atom": -1.969, "structure_is_by_analogy": true}, {"formula": "LuBi", "space_group": "Fm-3m", "share_of_atoms": 0.333, "formation_energy_eV_per_atom": -0.913, "structure_is_from": "the Materials Project"}, {"formula": "Lu2Se", "space_group": "P4/nmm", "share_of_atoms": 0.143, "formation_energy_eV_per_atom": -1.207, "structure_is_by_analogy": true}], "energy_above_that_mixture_meV_per_atom": 55}, "structure": {"cell": {"a": 4.131, "c": 9.928}, "sites": [["Lu", "1a", 0, 0, 0], ["Lu", "2d", "1/3", "2/3", 0.3106], ["Bi", "1b", 0, 0, 0.5], ["Se", "2d", "1/3", "2/3", 0.8441]], "relaxed_in": "r²SCAN", "before_relaxation": {"source": "a calculated one from the Open Quantum Materials Database", "space_group": "P-3m1", "cell": {"a": 4.146, "c": 9.978}, "sites": [["Lu", "1a", 0, 0, 0], ["Lu", "2d", "1/3", "2/3", 0.3103], ["Bi", "1b", 0, 0, 0.5], ["Se", "2d", "1/3", "2/3", 0.8448]]}}, "notes_on_the_results": {"notes": ["Through its 6 Se, Lu1 shares edges with 12 Lu, and corners with 6 Lu (Lu–Se–Lu 180°). Through its 3 Se, Lu2 shares edges with 3 Lu, and corners with 9 Lu (Lu–Se–Lu 93 to 180°). That count leaves out Bi.", "The relaxed crystal is itself among the listed phases, one from OQMD.", "No lower state came from starting with parallel or opposed spins."]}, "run_times": {"relaxation_and_ground_state": ["The learned potential PET-MAD, first guess at the structure, which DFT may not use (6 atoms): 13 s on 4 vCPUs (AMD EPYC).", "Our DFT code, r²SCAN single point, 8 runs: from 7 s (6 atoms, 243 k-points, light settings) to 30 s (12 atoms, 144 k-points, spin-polarised, light settings) on 4 vCPUs (Intel Xeon), summing to 1.9 min.", "Our DFT code, r²SCAN single point, 2 runs (12 atoms, 144 k-points, spin-polarised, light settings): 12 to 14 s each on 16 vCPUs (Intel Xeon).", "Our DFT code, r²SCAN relaxation (6 atoms, 243 k-points, 4 steps): 17 s on 4 vCPUs (Intel Xeon).", "Our DFT code, r²SCAN relaxation (6 atoms, 576 k-points, 4 steps): 10 s on 16 vCPUs (Intel Xeon).", "Our DFT code, r²SCAN single point with band energies (6 atoms, 400 k-points, bands at 192 k-points): 34 s on 4 vCPUs (Intel Xeon).", "Our DFT code, r²SCAN single point with density of states (6 atoms, 144 k-points, 1,152-point k-mesh for the density of states): 26 s on 4 vCPUs (Intel Xeon).", "Our DFT code, r²SCAN+SOC single point with density of states (6 atoms, 144 k-points, 1,152-point k-mesh for the density of states): 24 s on 16 vCPUs (Intel Xeon).", "Together these used 30 vCPU-minutes."]}}